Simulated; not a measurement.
{"formula": "AgAlGeO4", "space_group": "I-4", "property": "surface energy and band edges", "of": {"face": "(3 0 1)", "terminations": ["O, with Ag at 0.08 Å beneath it as cut", "O, with O at 0.10 Å and Al at 0.60 Å beneath it as cut"]}, "method": {"name": "r²SCAN on a slab", "program": "dft"}, "notes": ["The cut parts a slightly buckled plane of atoms, and a face that ends in the whole plane can have very different values.", "The cut breaks 6.6 Ag–O (2.40 Å), 3.3 Al–O (1.76 Å) and 1.6 Ge–O (1.75 Å) bonds per nm², for the two new faces together.", "The slab's two sides differ, so its energy and stress are their means, and any pair of numbers is in the order of the terminations.", "The slab is bare and stoichiometric. A learned potential (PET-OMat) chose its cut.", "The remaining notes are on the crystal's structure and ground state.", "r²SCAN puts Cu's and Ag's filled d levels too high, so such a compound's gap is typically 0.8 to 1.5 eV too narrow, and can close."], "caution": "Some of these results are doubtful; see the notes after them.", "values": {"mean_surface_energy_J_per_m2": null, "ionisation_energy_eV": null, "electron_affinity_eV": null}, "structure": {"cell": {"a": 5.059, "c": 7.82}, "sites": [["Ag", "2a", 0, 0, 0], ["Al", "2b", 0, 0, 0.5], ["Ge", "2c", 0, 0.5, 0.25], ["O", "8g", 0.1417, 0.2533, 0.3764]], "relaxed_in": "r²SCAN", "starting_structure": "a calculated one from the Alexandria database", "slab": {"atoms": 77, "thickness_A": 18.1, "surface_cell": {"a": 5.06, "b": 12.26, "gamma": 101.9}}}, "ground_state": {"method": "r²SCAN", "program": "dft", "energy_above_hull_meV_per_atom": 63, "magnetic_order": "none"}, "notes_on_the_results": {"notes": ["As cut, the slab has an electric field inside, from a polar cut or from charge that passes between its sides, and it wasn't relaxed. Another termination of this face needn't have one. Such a field tilts a slab's levels, and makes its energy depend on its thickness. So its figures are unreliable, and none is given as a value."], "on_the_method": {"known_error": "None applies, since it gives no value."}}, "run_times": {"this_property": ["The learned potential PET-OMat, first guess at the structure, which DFT may not use (7 atoms): 7 s on 4 vCPUs (AMD EPYC).", "The learned potential PET-OMat, screening and relaxations of candidate slabs, 5 runs (at most 128 atoms): from 1.7 min (1 face) to 10 min (13 faces) on 16 vCPUs (AMD EPYC), summing to 19 min.", "r²SCAN single point, 16 runs: from 10 s (28 atoms, 16 k-points, cell with vacuum) to 3.0 min (77 atoms, 55 k-points, cell with vacuum) on 16 vCPUs, summing to 13 min.", "r²SCAN single point, 10 runs: from 10 s (7 atoms, 120 k-points) to 54 s (35 atoms, 12 k-points, cell with vacuum) on 4 vCPUs (Intel Xeon), summing to 3.7 min.", "r²SCAN relaxation in a fixed cell, 7 runs (cell with vacuum): from 23 s (56 atoms, 9 k-points, 7 steps) to 62 s (42 atoms, 16 k-points, 6 steps) on 16 vCPUs, summing to 4.5 min.", "r²SCAN single point with band energies, 3 runs (cell with vacuum): from 41 s (49 atoms, 12 k-points, bands at 22 k-points) to 2.2 min (42 atoms, 16 k-points, bands at 38 k-points) on 16 vCPUs, summing to 3.9 min.", "r²SCAN single point with band energies, 2 runs (7 atoms, bands at 1 k-point): 8 s (4×4×4 k-mesh) and 11 s (5×5×5 k-mesh) on 4 vCPUs (Intel Xeon).", "HSE06 single point with band energies (7 atoms, 5×5×5 k-mesh, bands at 2 k-points): 16 s on 16 vCPUs (Intel Xeon).", "HSE06 single point, 3 runs (cell with vacuum): from 26 s (28 atoms, 9 k-points) to 45 s (35 atoms, 6 k-points) on 16 vCPUs, summing to 1.7 min.", "Together these used 12 vCPU-hours.", "These runs were for 7 cuts of its faces together."]}}